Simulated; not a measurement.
{"formula": "Mg7NiO8", "space_group": "P4/mmm", "property": "dielectric response", "method": {"name": "PBEsol+U (U = 6.2 eV on Ni) perturbation theory, at 0 K, in its magnetic order", "program": "dft", "known_error": "In our tests of PBEsol on magnetic insulators, nearly all with a U, the electronic permittivity was typically 17% above the measured one (17 crystals, whose mean errors ran from 5 to 40%), and the static one typically 15% off, mostly too high, and at worst by about 43% (19, many measured at room temperature)."}, "notes": ["The indices and the reflectance, at normal incidence, hold well below the gap and above the vibrations, and the polarisability is by Clausius and Mossotti's relation. A single permittivity is a mean over directions, and the single index and the reflectance follow from the mean electronic permittivity. The principal indices are listed lowest first, and the birefringence is their spread.", "Tensors have x along a and y in the plane of a and b, and a Born tensor is that of the atom at its site's listed position, with a row for each direction of the field. An element's sites are numbered in the structure's order.", "The listed frequencies are harmonic, at Γ and transverse, with each degenerate set given once. Stability away from Γ wasn't calculated.", "The remaining notes are on the crystal's structure and ground state.", "In our tests on oxides of divalent Mn or Ni, the gap in r²SCAN with a U was mostly too narrow, by up to 1.8 eV.", "r²SCAN+U can choose the wrong magnetic order, or give one to a crystal that really has none."], "structure": {"cell": {"a": 4.203, "c": 8.398}, "sites": [["Mg", "1a", 0, 0, 0], ["Mg", "1b", 0, 0, 0.5], ["Mg", "1c", 0.5, 0.5, 0], ["Mg", "4i", 0, 0.5, 0.2512], ["Ni", "1d", 0.5, 0.5, 0.5], ["O", "2e", 0, 0.5, 0.5], ["O", "2f", 0, 0.5, 0], ["O", "2g", 0, 0, 0.2507], ["O", "2h", 0.5, 0.5, 0.2492]], "relaxed_in": "r²SCAN+U (U = 2.4 eV on Ni)", "starting_structure": "a calculated one, made by putting other elements into a structure from the Materials Project or the Crystallography Open Database and relaxing it with the learned potential PET-OMat"}, "values": {"static_permittivity": 10.5, "electronic_permittivity": 3.55, "ionic_permittivity": 6.95, "refractive_index": 1.89, "principal_refractive_indices": [1.866, 1.895, 1.895], "birefringence": 0.029, "reflectance_below_the_gap": 0.094, "electronic_polarisability_Å3_per_formula_unit": 16.4, "static_permittivity_tensor": [[10.6, 0, 0], [0, 10.6, 0], [0, 0, 10.4]], "electronic_permittivity_tensor": [[3.59, 0, 0], [0, 3.59, 0], [0, 0, 3.48]], "born_charges_e": [{"site": "Mg1", "mean": 2.0, "tensor": [[1.98, 0, 0], [0, 1.98, 0], [0, 0, 2.04]]}, {"site": "Mg2", "mean": 1.98, "tensor": [[2.01, 0, 0], [0, 2.01, 0], [0, 0, 1.92]]}, {"site": "Mg3", "mean": 2.06, "tensor": [[1.98, 0, 0], [0, 1.98, 0], [0, 0, 2.21]]}, {"site": "Mg4", "mean": 1.99, "tensor": [[1.99, 0, 0], [0, 1.98, 0], [0, 0, 1.99]]}, {"site": "Ni", "mean": 1.95, "tensor": [[2.03, 0, 0], [0, 2.03, 0], [0, 0, 1.78]]}, {"site": "O1", "mean": -1.99, "tensor": [[-2.55, 0, 0], [0, -1.76, 0], [0, 0, -1.66]]}, {"site": "O2", "mean": -2.02, "tensor": [[-1.98, 0, 0], [0, -1.98, 0], [0, 0, -2.1]]}, {"site": "O3", "mean": -1.96}, {"site": "O4", "mean": -1.99, "tensor": [[-1.87, 0, 0], [0, -1.87, 0], [0, 0, -2.24]]}], "infrared_active_frequencies_cm-1": [181, 225, 252, 277, 304, 332, 339, 389, 393, 406, 406, 414, 432, 436, 443, 478, 526, 528, 582], "permittivity_that_each_adds": [0.0, 0.0, 0.0, 0.0, 0.04, 0.02, 0.06, 4.05, 1.89, 0.51, 0.35, 0.02, 0.0, 0.0, 0.0, 0.0, 0.0, 0.0, 0.0], "other_optical_frequencies_cm-1": [206, 276, 324, 338, 367, 414, 423, 439, 456, 487, 605], "highest_polar_longitudinal_frequency_cm-1": 681}, "ground_state": {"method": "r²SCAN+U", "program": "dft", "energy_above_hull_meV_per_atom": 1, "magnetic_order": "antiferromagnetic"}, "notes_on_the_results": {"notes": ["Perturbation theory here doesn't take r²SCAN+U with spin, so the crystal was relaxed again in PBEsol+U, with a U of 6.2 eV on Ni. These results are for that crystal, and the structure that is given is the one from which it began. The new cell is 0.4% larger, and its gap on the k-mesh is 3.80 eV.", "Of the 6.95 that the ions add to the mean permittivity, 4.05 comes from the vibration at 389 cm⁻¹ (kinetic energy 58% O and 39% Mg) and 1.89 from that at 393 cm⁻¹ (52% O and 45% Mg). The polar vibrations' mean frequency, weighted by what each adds and taken over inverse squares, is 392 cm⁻¹.", "The lowest optical vibration's kinetic energy is 52% Ni, 29% Mg and 19% O, and the highest one's 72% O and 28% Mg.", "The structure's symmetry forbids piezoelectricity."]}, "run_times": {"this_property": ["PBEsol+U single point (32 atoms, 32 k-points, spin-polarised): 26 s on 4 vCPUs (Intel Xeon).", "PBEsol+U single point (32 atoms, 147 k-points, spin-polarised): 13 s on 16 vCPUs (AMD EPYC).", "PBEsol+U relaxation (32 atoms, 32 k-points, spin-polarised, 4 steps): 16 s on 16 vCPUs (AMD EPYC).", "PBEsol+U single point with band energies, 2 runs (32 atoms, 147 k-points, spin-polarised): 14 s (bands at 26 k-points) and 17 s (bands at 41 k-points) on 16 vCPUs (AMD EPYC).", "PBEsol+U DFPT Γ-point phonons, permittivity and Born charges with their ground state (32 atoms, 32 k-points, 64-point k-mesh for the field's response in a reduced basis, spin-polarised): 16 min on 16 vCPUs (AMD EPYC).", "Together these used 4.5 vCPU-hours."]}}